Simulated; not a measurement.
{"material": "ZrAg on 4H-SiC(000-1)", "family": "contacts to silicon carbide", "design": {"semiconductor": "4H-SiC", "face": "(000-1)", "contact": "ZrAg"}, "name": "ZrAg on 4H-SiC(000-1)", "semiconductor": "4H-SiC", "semiconductor_face": "(000-1)", "contact": "ZrAg", "contact_structure": "relaxed from COD 1509569", "contact_space_group": "P4/nmm", "spin": "none, so any magnetic order is left out", "terminating_element": null, "segregated_element": null, "method": "Periodic cells of alternating semiconductor and contact, each with two interfaces and its own orientation of the contact, which takes the strain. The learned potential PET-MAD chose each cell's endings and arrangement. Our DFT code then relaxed all but the semiconductor's middle in r²SCAN (PAW, 480 eV). A barrier joins r²SCAN's Fermi level to the bulk's HSE06 band edges through the electrostatic potential in that middle, with spin–orbit coupling in the valence edge. It is the named face's, and the interface energy is the mean of that face's and the opposite one's. The interface energy is against the bulk semiconductor and the strained contact, whose strain energy is the learned potential's, at the chemical potentials given, which are in the middle of any range that is left free, and against the pure element for any added atoms. That with no reservoir has each cell at the potentials that favour it least, of those that the two crystals allow. A relaxation has settled once its forces are under 0.12 eV/Å and the next step promises under 0.03 eV, or once they are under 0.35 eV/Å and two steps have gained under 0.03 eV.", "check_against_measurements": {"summary": "This method failed its comparison with measurements on such contacts. Against 8 published barriers of cleanly laid or reacted contacts on bare 6H-SiC, it was 0.39 eV off (root mean square), and 0.18 eV too high on average. Seven more, on oxygen-covered 3C-SiC, were 0.71 eV too low. Over all 15, the difference between two contacts was 0.51 eV off, which is worse than the 0.41 eV of predicting none, and had the right sign in only 12 of 23 pairs that differ by 0.2 eV or more. Most compounds, and interface energies, are unchecked. The calculated gaps are 0.11 to 0.14 eV under the measured ones in Hara's thesis (Kyoto University). So these values are this method's, and aren't known to be a real contact's.", "properties": {}}, "notes": ["on this polar face the barrier is rough, as the potential's slope in the semiconductor's middle is followed in a straight line to the face", "every interface is clean and at 0 K; the search lets the outer 3 to 4 Å of each crystal mix, which for a reactive metal can take up most or all of the contact, as that may be only 11 Å thick", "the search is short and can miss the lowest arrangement, and the barriers have no image lowering or band bending", "the k-mesh is shifted to leave out the zone's centre, so states at a band's very edge aren't sampled; a negative barrier means that the Fermi level lies in the band, and its size is rough", "VASP supplied the band edges' small steps from the k-mesh to the true extrema, and the spin–orbit shift", "the search could add or remove outer atoms, so the element that meets the contact needn't be the one that usually ends this face"], "caution": "Some of these results are doubtful; see the notes after them.", "electron_barrier_eV": 2.19, "hole_barrier_eV": 0.95, "hse06_band_gap_eV": 3.14, "interface_energy_J_per_m2": 1.65, "interface_energy_with_no_reservoir_J_per_m2": 1.93, "values_are": "means over the cells", "cells_without_a_result": 0, "barrier_standard_error_eV": 0.27, "barrier_standard_error_is": "from the 0.27 eV by which such a contact's cells usually scatter", "chemical_potentials_against_the_elements_eV": {"Si": -0.36, "C": -0.36, "Zr": -0.13, "Ag": -0.13}, "cells": [{"contact_face": "(100)", "contact_strains_percent": [2.1, -7.0], "area_angstrom2": 65.5, "formula": "C65Ag24Si71Zr25", "electron_barrier_eV": 2.19, "hole_barrier_eV": 0.95, "interface_energy_J_per_m2": 1.65, "rough_electron_barrier_at_the_opposite_face_eV": 1.36, "k_mesh": [4, 4, 1], "largest_force_eV_per_angstrom": 0.103, "relaxation_settled": true, "thickest_mixed_layer_angstrom": 1.9, "contact_atoms": 49, "contact_atoms_over_3.6_angstrom_from_the_semiconductors": 28, "structure_from_the_learned_potential": {"lattice_angstrom": [[6.152, 0.0, 0.0], [0.0, 10.655, 0.0], [-1.779, -1.916, 37.207]], "species": ["Zr", "Zr", "Zr", "Ag", "Ag", "Ag", "Ag", "Ag", "Ag", "Zr", "Zr", "Zr", "C", "Si", "Si", "Si", "Si", "Si", "Si", "Si", "Si", "Si", "C", "C", "C", "C", "C", "C", "C", "C", "Si", "Si", "Si", "Si", "Si", "Si", "Si", "Si", "C", "C", "C", "C", "C", "C", "C", "C", "Si", "Si", "Si", "Si", "Si", "Si", "Si", "Si", "C", "C", "C", "C", "C", "C", "C", "C", "Si", "Si", "Si", "Si", "Si", "Si", "Si", "Si", "C", "C", "C", "C", "C", "C", "C", "C", "Si", "Si", "Si", "Si", "Si", "Si", "Si", "Si", "C", "C", "C", "C", "C", "C", "C", "C", "Si", "Si", "Si", "Si", "Si", "Si", "Si", "Si", "C", "C", "C", "C", "C", "C", "C", "C", "Si", "Si", "Si", "Si", "Si", "Si", "Si", "Si", "C", "C", "C", "C", "C", "C", "C", "C", "Si", "Si", "Si", "Si", "Si", "Si", "Si", "Si", "C", "C", "C", "C", "C", "C", "C", "C", "Si", "Si", "Si", "Si", "Si", "Zr", "Zr", "Zr", "Zr", "Ag", "Ag", "Ag", "Si", "Ag", "Ag", "Zr", "Ag", "Zr", "Zr", "Zr", "Zr", "Zr", "Ag", "Ag", "Ag", "Zr", "Zr", "Zr", "Ag", "Ag", "Ag", "Zr", "Zr", "Zr", "Ag", "Ag", "Ag", "Zr", "Zr", "Zr", "Ag", "Ag", "Ag"], "cartesian_positions_angstrom": [[4.444, 9.853, -14.848], [4.529, 6.41, -14.8], [4.547, 2.726, -14.724], [1.234, 2.838, -14.742], [1.251, 9.837, -14.702], [1.417, 6.449, -14.47], [6.056, 4.524, -12.88], [6.121, 8.303, -12.8], [5.68, 0.727, -12.816], [2.44, 1.086, -12.811], [2.852, 4.27, -12.689], [3.005, 8.572, -12.572], [4.245, 2.545, -12.423], [4.457, 6.344, -12.163], [4.551, 2.626, -10.548], [1.517, 2.701, -10.499], [0.04, 0.014, -10.44], [3.135, 10.607, -10.432], [1.482, 7.968, -10.426], [6.132, 5.332, -10.342], [4.628, 7.949, -10.281], [3.112, 5.409, -10.246], [1.588, 0.901, -9.843], [6.093, 3.52, -9.84], [3.065, 3.578, -9.832], [3.06, 8.84, -9.804], [4.64, 0.884, -9.793], [-0.001, 8.9, -9.758], [1.511, 6.23, -9.736], [4.65, 6.217, -9.576], [1.56, 0.9, -7.921], [6.132, 3.539, -7.912], [4.628, 0.89, -7.903], [3.07, 3.559, -7.903], [3.07, 8.871, -7.881], [0.002, 8.893, -7.858], [1.523, 6.223, -7.839], [4.627, 6.215, -7.748], [3.086, 1.784, -7.287], [0.015, 1.77, -7.286], [1.545, 9.782, -7.278], [1.522, 4.432, -7.276], [4.605, 9.771, -7.268], [4.608, 4.418, -7.237], [3.063, 7.109, -7.225], [0.011, 7.126, -7.205], [3.07, 7.109, -5.334], [4.611, 9.772, -5.359], [3.079, 1.78, -5.371], [4.613, 4.427, -5.344], [0.007, 7.113, -5.324], [1.542, 9.777, -5.362], [0.006, 1.775, -5.372], [1.533, 4.435, -5.362], [4.614, 6.214, -4.722], [0.002, 8.89, -4.724], [4.616, 0.893, -4.736], [0.001, 3.546, -4.726], [1.539, 6.21, -4.718], [3.075, 8.886, -4.724], [1.543, 0.893, -4.734], [3.07, 3.551, -4.727], [4.614, 6.215, -2.832], [0.0, 8.879, -2.832], [4.614, 0.888, -2.832], [0.0, 3.552, -2.832], [1.538, 6.215, -2.832], [3.076, 8.879, -2.832], [1.538, 0.888, -2.832], [3.076, 3.552, -2.832], [6.152, 5.327, -2.209], [1.538, 7.991, -2.209], [0.0, 0.0, -2.209], [1.538, 2.664, -2.209], [3.076, 5.327, -2.209], [4.614, 7.991, -2.209], [3.076, 10.655, -2.209], [4.614, 2.664, -2.209], [6.152, 5.327, -0.315], [1.538, 7.991, -0.315], [0.0, 0.0, -0.315], [1.538, 2.664, -0.315], [3.076, 5.327, -0.315], [4.614, 7.991, -0.315], [3.076, 10.655, -0.315], [4.614, 2.664, -0.315], [4.614, 6.215, 0.315], [0.0, 8.879, 0.315], [4.614, 0.888, 0.315], [0.0, 3.552, 0.315], [1.538, 6.215, 0.315], [3.076, 8.879, 0.315], [1.538, 0.888, 0.315], [3.076, 3.552, 0.315], [4.614, 6.215, 2.203], [0.0, 8.879, 2.203], [4.614, 0.888, 2.203], [0.0, 3.552, 2.203], [1.538, 6.215, 2.203], [3.076, 8.879, 2.203], [1.538, 0.888, 2.203], [3.076, 3.552, 2.203], [3.076, 7.103, 2.826], [4.614, 9.767, 2.826], [3.076, 1.776, 2.826], [4.614, 4.44, 2.826], [0.0, 7.103, 2.826], [1.538, 9.767, 2.826], [0.0, 1.776, 2.826], [1.538, 4.44, 2.826], [3.08, 7.098, 4.73], [4.606, 9.775, 4.711], [3.074, 1.773, 4.725], [4.614, 4.436, 4.732], [0.002, 7.093, 4.717], [1.544, 9.773, 4.713], [0.002, 1.782, 4.744], [1.532, 4.436, 4.731], [4.62, 6.208, 5.365], [-0.004, 8.882, 5.294], [4.61, 0.89, 5.368], [-0.006, 3.557, 5.389], [1.539, 6.209, 5.36], [3.077, 8.882, 5.339], [1.542, 0.885, 5.365], [3.072, 3.545, 5.346], [6.147, 8.88, 7.143], [3.074, 8.897, 7.234], [3.046, 3.532, 7.236], [1.531, 6.2, 7.266], [4.645, 6.193, 7.278], [4.594, 0.874, 7.28], [1.56, 0.886, 7.281], [0.003, 3.576, 7.318], [1.521, 8.006, 7.777], [6.154, 10.638, 7.812], [4.623, 7.995, 7.794], [3.092, 5.307, 7.836], [1.528, 2.653, 7.883], [4.595, 2.662, 7.886], [3.08, 10.632, 7.921], [0.015, 5.347, 7.96], [1.313, 8.197, 9.642], [0.064, 10.305, 9.676], [4.785, 8.201, 9.662], [3.004, 5.043, 9.736], [4.177, 2.729, 9.753], [1.398, 2.639, 10.113], [3.062, 10.463, 10.19], [0.202, 5.634, 10.258], [2.882, 7.22, 11.545], [5.469, 1.146, 11.47], [4.725, 4.056, 11.997], [5.654, 7.907, 12.075], [2.059, 4.46, 12.196], [3.048, 1.851, 12.592], [4.096, 9.928, 13.164], [1.071, 10.017, 13.174], [4.181, 6.113, 13.761], [0.557, 2.694, 13.63], [0.846, 6.159, 13.737], [2.672, 0.873, 15.298], [2.703, 4.236, 15.229], [2.716, 8.158, 15.202], [5.571, 0.69, 15.228], [5.545, 4.384, 15.526], [5.631, 8.304, 15.111], [0.907, 9.776, 17.12], [0.904, 2.566, 17.12], [0.959, 6.27, 17.011], [4.161, 9.784, 17.155], [4.177, 2.511, 17.099], [4.153, 6.333, 16.948], [2.703, 0.872, 18.968], [2.732, 4.434, 18.804], [2.705, 7.968, 18.88], [5.598, 0.88, 18.989], [5.608, 4.454, 18.77], [5.602, 7.961, 18.862], [0.9, 9.733, 20.699], [0.923, 2.713, 20.72], [0.905, 6.168, 20.638], [4.196, 9.696, 20.701], [4.207, 2.747, 20.702], [4.223, 6.162, 20.634]]}, "structure_relaxed_in_r2scan": {"lattice_angstrom": [[6.152, 0.0, 0.0], [0.0, 10.655, 0.0], [-1.917, -1.874, 37.222]], "species": ["Zr", "Zr", "Zr", "Ag", "Ag", "Ag", "Ag", "Ag", "Ag", "Zr", "Zr", "Zr", "C", "Si", "Si", "Si", "Si", "Si", "Si", "Si", "Si", "Si", "C", "C", "C", "C", "C", "C", "C", "C", "Si", "Si", "Si", "Si", "Si", "Si", "Si", "Si", "C", "C", "C", "C", "C", "C", "C", "C", "Si", "Si", "Si", "Si", "Si", "Si", "Si", "Si", "C", "C", "C", "C", "C", "C", "C", "C", "Si", "Si", "Si", "Si", "Si", "Si", "Si", "Si", "C", "C", "C", "C", "C", "C", "C", "C", "Si", "Si", "Si", "Si", "Si", "Si", "Si", "Si", "C", "C", "C", "C", "C", "C", "C", "C", "Si", "Si", "Si", "Si", "Si", "Si", "Si", "Si", "C", "C", "C", "C", "C", "C", "C", "C", "Si", "Si", "Si", "Si", "Si", "Si", "Si", "Si", "C", "C", "C", "C", "C", "C", "C", "C", "Si", "Si", "Si", "Si", "Si", "Si", "Si", "Si", "C", "C", "C", "C", "C", "C", "C", "C", "Si", "Si", "Si", "Si", "Si", "Zr", "Zr", "Zr", "Zr", "Ag", "Ag", "Ag", "Si", "Ag", "Ag", "Zr", "Ag", "Zr", "Zr", "Zr", "Zr", "Zr", "Ag", "Ag", "Ag", "Zr", "Zr", "Zr", "Ag", "Ag", "Ag", "Zr", "Zr", "Zr", "Ag", "Ag", "Ag", "Zr", "Zr", "Zr", "Ag", "Ag", "Ag"], "cartesian_positions_angstrom": [[4.533, 9.828, -14.897], [4.593, 6.448, -14.825], [4.636, 2.78, -14.686], [1.284, 2.922, -14.82], [1.286, 9.728, -14.756], [1.519, 6.502, -14.342], [5.937, 4.764, -12.854], [5.974, 8.254, -12.748], [5.872, 0.678, -12.834], [2.627, 1.051, -12.991], [2.663, 3.972, -12.561], [2.887, 8.777, -12.49], [4.316, 2.465, -12.416], [3.596, 6.375, -12.448], [4.587, 2.617, -10.533], [1.498, 2.618, -10.463], [0.028, 0.015, -10.399], [3.081, 10.661, -10.399], [1.463, 7.956, -10.391], [6.217, 5.262, -10.423], [4.633, 7.993, -10.395], [3.106, 5.431, -10.272], [1.551, 0.887, -9.727], [6.11, 3.491, -9.797], [3.067, 3.583, -9.868], [3.056, 8.855, -9.81], [4.615, 0.888, -9.77], [-0.014, 8.91, -9.729], [1.527, 6.219, -9.705], [4.698, 6.223, -9.734], [1.541, 0.895, -7.857], [6.13, 3.525, -7.901], [4.615, 0.892, -7.884], [3.064, 3.563, -7.915], [3.068, 8.871, -7.891], [-0.005, 8.896, -7.85], [1.527, 6.221, -7.838], [4.643, 6.221, -7.849], [3.08, 1.795, -7.267], [-0.003, 1.77, -7.241], [1.545, 9.771, -7.249], [1.522, 4.43, -7.272], [4.597, 9.772, -7.255], [4.606, 4.437, -7.266], [3.085, 7.102, -7.253], [0.005, 7.121, -7.222], [3.08, 7.106, -5.352], [4.607, 9.771, -5.354], [3.078, 1.786, -5.36], [4.61, 4.437, -5.36], [0.001, 7.11, -5.338], [1.542, 9.769, -5.351], [-0.002, 1.776, -5.352], [1.534, 4.433, -5.363], [4.614, 6.213, -4.724], [-0.002, 8.886, -4.723], [4.61, 0.89, -4.726], [-0.003, 3.552, -4.727], [1.54, 6.213, -4.728], [3.076, 8.878, -4.721], [1.541, 0.891, -4.728], [3.074, 3.555, -4.727], [4.614, 6.215, -2.832], [0.0, 8.879, -2.832], [4.614, 0.888, -2.832], [0.0, 3.552, -2.832], [1.538, 6.215, -2.832], [3.076, 8.879, -2.832], [1.538, 0.888, -2.832], [3.076, 3.552, -2.832], [6.152, 5.327, -2.209], [1.538, 7.991, -2.209], [0.0, 0.0, -2.209], [1.538, 2.664, -2.209], [3.076, 5.327, -2.209], [4.614, 7.991, -2.209], [3.076, 10.655, -2.209], [4.614, 2.664, -2.209], [6.152, 5.327, -0.315], [1.538, 7.991, -0.315], [0.0, 0.0, -0.315], [1.538, 2.664, -0.315], [3.076, 5.327, -0.315], [4.614, 7.991, -0.315], [3.076, 10.655, -0.315], [4.614, 2.664, -0.315], [4.614, 6.215, 0.315], [0.0, 8.879, 0.315], [4.614, 0.888, 0.315], [0.0, 3.552, 0.315], [1.538, 6.215, 0.315], [3.076, 8.879, 0.315], [1.538, 0.888, 0.315], [3.076, 3.552, 0.315], [4.614, 6.215, 2.203], [0.0, 8.879, 2.203], [4.614, 0.888, 2.203], [0.0, 3.552, 2.203], [1.538, 6.215, 2.203], [3.076, 8.879, 2.203], [1.538, 0.888, 2.203], [3.076, 3.552, 2.203], [3.076, 7.103, 2.826], [4.614, 9.767, 2.826], [3.076, 1.776, 2.826], [4.614, 4.44, 2.826], [0.0, 7.103, 2.826], [1.538, 9.767, 2.826], [0.0, 1.776, 2.826], [1.538, 4.44, 2.826], [3.078, 7.092, 4.732], [4.609, 9.77, 4.712], [3.079, 1.769, 4.725], [4.619, 4.429, 4.73], [0.003, 7.084, 4.718], [1.548, 9.769, 4.711], [0.006, 1.774, 4.742], [1.536, 4.43, 4.73], [4.618, 6.2, 5.361], [0.001, 8.872, 5.293], [4.614, 0.881, 5.367], [0.003, 3.547, 5.378], [1.54, 6.202, 5.365], [3.078, 8.875, 5.342], [1.55, 0.878, 5.362], [3.078, 3.541, 5.346], [6.159, 8.866, 7.141], [3.081, 8.886, 7.233], [3.058, 3.523, 7.236], [1.526, 6.186, 7.277], [4.638, 6.179, 7.268], [4.604, 0.869, 7.276], [1.575, 0.876, 7.276], [0.012, 3.56, 7.304], [1.53, 7.992, 7.796], [6.168, 10.626, 7.802], [4.628, 7.98, 7.792], [3.079, 5.296, 7.861], [1.546, 2.644, 7.886], [4.612, 2.651, 7.868], [3.092, 10.621, 7.929], [0.01, 5.326, 7.951], [1.278, 8.131, 9.661], [0.079, 10.292, 9.655], [4.826, 8.17, 9.648], [3.197, 5.038, 9.766], [4.397, 2.883, 9.769], [1.401, 2.567, 10.102], [3.133, 10.415, 10.189], [-0.013, 5.505, 10.26], [2.87, 7.177, 11.582], [5.509, 1.119, 11.497], [4.63, 4.226, 12.51], [5.662, 7.903, 12.077], [2.046, 4.521, 12.007], [3.14, 1.872, 12.547], [3.977, 9.85, 13.149], [0.995, 10.042, 13.182], [4.101, 6.401, 13.98], [0.669, 2.743, 13.581], [0.781, 6.109, 13.709], [2.642, 0.912, 15.252], [2.665, 4.316, 15.241], [2.557, 8.249, 15.288], [5.515, 0.754, 15.158], [5.493, 4.372, 15.518], [5.612, 8.392, 15.149], [0.824, 9.889, 17.152], [0.851, 2.578, 17.086], [0.868, 6.309, 17.024], [4.067, 9.88, 17.168], [4.089, 2.522, 17.091], [4.065, 6.373, 16.982], [2.63, 0.937, 19.019], [2.653, 4.462, 18.762], [2.623, 8.046, 18.9], [5.547, 0.952, 19.035], [5.559, 4.444, 18.738], [5.539, 8.048, 18.877], [0.823, 9.785, 20.755], [0.848, 2.801, 20.712], [0.824, 6.192, 20.594], [4.102, 9.775, 20.746], [4.106, 2.835, 20.714], [4.131, 6.166, 20.565]]}}], "notes_on_the_results": {"notes": ["in its cell the two crystals have mixed, so the interface isn't abrupt: the barrier there is that of the mixed layer found, and not of the contact's own crystal and face, and the interface energy includes the heat of that reaction, as far as this thin cell and short search let it go", "the search could add or remove atoms at the chemical potentials given, as if from a reservoir, and the interface energy includes what that gained; had the two crystals been their only source, with pure elements left over, the same cells would give 1.93 J/m², or less if those elements reacted in turn"]}, "run_times": ["structure search with the learned potential PET-MAD (185 atoms): 870 s on 16 vCPUs (AMD EPYC).", "r²SCAN relaxation in our DFT code (185 atoms): 342 s on 16 vCPUs (AMD EPYC).", "r²SCAN single point in our DFT code (185 atoms): 1,165 s on 16 vCPUs (Intel Xeon)."]}